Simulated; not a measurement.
{"material": "amorphous SiO₂/largely crystalline HfO₂ with an oxide layer of 75% Ta and 25% Zr", "family": "dipole layers between amorphous silica and largely crystalline hafnia", "design": {"dopant": "Zr", "codopant": "Ta", "share": 75}, "added_cations_1e14_per_cm2": {"Ta": 5.44, "Zr": 1.81}, "method": "Learned potentials made this structure. NEP89 quenched the two films, and PET-MAD relaxed them, and then, with every mass set to 25 u, melted the middle of the stack at 5000 K, held it at 3200 K for 4.5 ps, cooled it to 1400 K in 9 ps and then to 100 K, and relaxed it. r²SCAN at 500 eV (PAW, Γ point, dipole correction) then relaxed it for up to 12 steps, towards 0.12 eV/Å. Atoms tagged 0 stayed where the potentials put them, and those tagged 2 moved as one body. The undoped stacks' and crystalline oxides' values were calculated beforehand in the DFT code, with the same PAW files. A threshold shift is the vacuum step of a blank, which is the same stack with a layer of HfO₂, less this stack's.", "check_against_measurements": "This method missed its check: for six elements, differences between mean shifts were 0.32 V off, where 0.25 was allowed and predicting no change gives 0.44. That supports a large change's direction, and not its size. The other quantities are unchecked. No measured shift was compared for Zr.", "limits": "There is no silicon channel, gate metal or fixed charge, and the layer was put at the interface by hand. The potentials have no explicit long-range electrostatics. PET-MAD's energies favour large dipoles more than r²SCAN's do, so it probably exaggerates differences between layers. The slab's free faces can set its gap. The melt's height is fixed by an assumed volume for each oxide, which the added thickness mostly repeats.", "note": "This is one small glass. Its step scatters from glass to glass by 0.6 to 1.2 V, depending on the layer, so only the mean of many is a prediction. A state's shares are as the DFT code divides it among the atoms, and another division would give other shares.", "zero_of_the_shifts": "The blank only adds HfO₂ to HfO₂, which should shift nothing, yet its vacuum step lies 0.26 ± 0.05 V from that of the stack with no layer, for an unknown cause. So the zero of these shifts is unsure by about that much, and those from the blank were mostly more negative than the measured ones. This layer's mean shift is negative from the blank and positive from the stack with no layer, so the calculation doesn't show which way it moves a threshold.", "threshold_shift_of_all_cells_V": {"mean": -0.092, "standard_error": 0.071, "cells": 126, "mean_from_the_stack_with_no_layer": 0.18}, "r2SCAN": {"vacuum_step_hafnia_less_silica_eV": -2.179, "slab_gap_eV": 3.586, "highest_filled_state_shares": {"O": 0.96, "Si": 0.03, "Hf": 0.01, "Ta": 0.0, "Zr": 0.0}, "lowest_empty_state_shares": {"O": 0.36, "Si": 0.0, "Hf": 0.09, "Ta": 0.42, "Zr": 0.14}, "threshold_shift_V": -0.207, "largest_force_left_eV_per_angstrom": 0.542, "dopants": {"Ta": {"effective_coordination_number": 5.18, "oxygen_bond_angstrom": 1.949, "share_of_its_oxygens_on_Si": 0.28, "share_of_its_oxygens_on_Hf": 0.52}, "Zr": {"effective_coordination_number": 5.41, "oxygen_bond_angstrom": 2.081, "share_of_its_oxygens_on_Si": 0.25, "share_of_its_oxygens_on_Hf": 0.75}}, "Si_O_Si_bridges": 40, "oxygens_on_one_Si": 16, "O_O_bonds": 0}, "structure_from_the_learned_potentials": {"cell_angstrom": [10.5, 10.5, 30.0], "elements": "O Si Si Si O O O Si O O O Si Si O Si O Si Si Si O Si O O Si O O O Si Si O O O O O Si O O Si O O Si O O O O Si O O Si O O O O Si O Si O O O Si Si O O Si O O O O O O O O Hf O O Hf O O O O Hf O O Hf Hf O Hf O O O Hf O Hf O O O O O Hf O Hf O O O Hf O O Hf O O Hf Hf O O Hf O O O O Hf Hf O O O O Hf O Hf O O Hf O O O Hf O O O Hf O Hf O O Hf Ta O O O O O O Ta Ta Zr Ta Ta O O O Zr O O O O O O O Ta O O O", "tags": "111000111110010001101110010110011100010110000011001010110000011100100001212122111212211222111112212121112212111121222211221111222212112222221121111111111111111111111111111", "positions_angstrom": [[7.399, 6.709, 16.261], [4.156, 4.529, 11.527], [6.372, 7.371, 9.387], [1.159, 3.825, 6.158], [6.919, 7.622, 6.173], [6.469, 1.469, 6.395], [10.238, 4.093, 10.084], [9.929, 4.129, 11.68], [7.586, 1.672, 11.553], [9.399, 0.531, 10.287], [4.565, 7.689, 13.72], [8.874, 3.632, 6.483], [10.361, 4.846, 8.658], [3.036, 0.71, 14.082], [3.841, 4.795, 5.962], [1.033, 4.197, 7.744], [7.846, 0.888, 7.072], [7.725, 0.673, 10.24], [4.762, 9.79, 10.104], [4.77, 3.497, 5.562], [1.886, 4.56, 13.309], [1.239, 0.052, 10.948], [8.275, 1.716, 14.309], [8.081, 8.376, 7.057], [1.217, 0.791, 8.394], [0.914, 0.996, 16.861], [1.856, 8.238, 7.575], [8.51, 2.78, 15.658], [0.331, 0.038, 9.619], [8.982, 2.022, 6.776], [10.392, 9.069, 9.027], [5.578, 4.165, 12.217], [7.041, 6.52, 10.602], [8.743, 7.59, 12.395], [2.26, 1.358, 7.292], [3.602, 4.779, 7.561], [3.718, 9.927, 8.785], [8.733, 1.511, 12.711], [2.317, 4.683, 5.369], [8.541, 4.909, 11.94], [4.066, 1.49, 15.073], [7.567, 8.204, 8.617], [1.594, 2.268, 6.143], [10.159, 4.002, 5.532], [4.715, 6.122, 5.64], [6.066, 3.047, 6.446], [6.818, 6.148, 13.395], [5.212, 8.236, 10.085], [0.318, 7.854, 8.051], [0.245, 6.421, 8.824], [3.959, 10.258, 11.4], [8.157, 9.908, 6.516], [0.603, 4.947, 12.4], [4.162, 3.597, 8.503], [9.844, 2.645, 12.368], [7.755, 6.318, 12.057], [7.372, 3.883, 5.921], [3.384, 2.216, 8.104], [7.768, 0.681, 8.658], [3.17, 9.232, 7.409], [5.41, 7.195, 6.65], [4.106, 3.988, 10.029], [3.926, 6.136, 11.616], [3.35, 7.027, 12.865], [5.585, 6.609, 8.165], [2.811, 0.039, 6.515], [6.232, 10.495, 10.306], [9.612, 7.793, 6.93], [8.996, 4.578, 7.806], [4.389, 8.449, 6.718], [5.712, 3.369, 8.017], [7.2, 8.813, 14.491], [4.163, 0.002, 24.202], [3.272, 2.254, 16.249], [5.636, 0.003, 22.817], [2.949, 6.968, 17.099], [2.871, 8.759, 24.574], [8.156, 7.001, 22.623], [2.543, 5.967, 13.815], [4.283, 8.568, 20.336], [8.42, 0.071, 20.509], [8.159, 3.502, 22.624], [1.766, 8.646, 20.995], [4.163, 3.502, 24.205], [6.748, 5.255, 23.109], [4.831, 7.727, 16.494], [8.363, 3.657, 20.547], [5.631, 7.003, 22.815], [0.064, 1.752, 24.625], [0.064, 8.754, 24.628], [7.149, 0.142, 15.811], [7.141, 9.175, 17.235], [2.864, 3.482, 20.411], [7.014, 1.827, 21.018], [1.832, 5.206, 20.923], [2.91, 0.003, 22.617], [5.311, 8.751, 24.63], [1.849, 7.328, 18.782], [9.415, 3.502, 24.205], [4.362, 5.253, 20.94], [1.497, 5.257, 23.103], [0.12, 8.629, 17.22], [6.923, 5.293, 21.026], [9.374, 5.311, 20.33], [1.501, 1.754, 23.102], [0.379, 7.006, 22.812], [9.087, 7.45, 18.568], [6.751, 1.752, 23.11], [4.59, 0.1, 18.895], [1.691, 1.718, 20.868], [2.351, 10.122, 12.49], [8.264, 6.968, 20.444], [5.635, 3.503, 22.818], [9.492, 8.637, 20.818], [1.5, 8.755, 23.101], [0.384, 0.004, 22.812], [0.062, 5.254, 24.628], [5.309, 5.254, 24.631], [9.146, 9.843, 15.686], [3.217, 10.369, 20.479], [9.413, 7.003, 24.205], [8.161, 10.496, 22.625], [1.788, 10.278, 19.088], [2.391, 8.788, 16.19], [4.209, 1.747, 20.779], [5.913, 8.993, 19.096], [2.908, 3.505, 22.621], [9.418, 0.0, 24.204], [8.122, 5.255, 24.579], [8.124, 1.755, 24.58], [0.372, 8.68, 19.332], [2.868, 5.259, 24.574], [0.607, 9.554, 14.048], [7.021, 0.249, 19.116], [6.749, 8.753, 23.108], [2.904, 7.012, 22.619], [0.383, 3.505, 22.813], [2.872, 1.756, 24.574], [4.16, 7.005, 24.203], [5.312, 1.752, 24.631], [0.633, 1.446, 19.044], [9.502, 2.037, 20.185], [8.122, 8.752, 24.581], [2.979, 6.886, 20.466], [9.201, 8.785, 13.811], [2.36, 8.176, 12.391], [6.897, 3.706, 19.101], [2.966, 3.806, 12.345], [5.125, 5.437, 15.164], [2.171, 5.264, 16.647], [5.238, 0.453, 15.579], [0.879, 9.829, 15.971], [6.014, 4.248, 14.087], [1.577, 3.349, 16.439], [5.904, 7.296, 15.051], [8.667, 7.99, 16.768], [9.013, 10.42, 12.808], [6.546, 6.92, 19.161], [5.035, 2.69, 14.404], [5.664, 1.852, 19.428], [4.439, 3.584, 19.016], [1.508, 3.575, 14.481], [9.593, 7.44, 15.105], [1.652, 3.148, 18.676], [4.114, 6.29, 18.681], [9.933, 3.192, 16.223], [7.626, 4.005, 15.037], [5.557, 5.204, 19.505], [6.984, 8.886, 20.842], [7.649, 1.852, 16.694], [9.752, 10.378, 19.001]]}, "structure_after_r2SCAN": {"cell_angstrom": [10.5, 10.5, 30.0], "elements": "O Si Si Si O O O Si O O O Si Si O Si O Si Si Si O Si O O Si O O O Si Si O O O O O Si O O Si O O Si O O O O Si O O Si O O O O Si O Si O O O Si Si O O Si O O O O O O O O Hf O O Hf O O O O Hf O O Hf Hf O Hf O O O Hf O Hf O O O O O Hf O Hf O O O Hf O O Hf O O Hf Hf O O Hf O O O O Hf Hf O O O O Hf O Hf O O Hf O O O Hf O O O Hf O Hf O O Hf Ta O O O O O O Ta Ta Zr Ta Ta O O O Zr O O O O O O O Ta O O O", "tags": "111000111110010001101110010110011100010110000011001010110000011100100001212122111212211222111112212121112212111121222211221111222212112222221121111111111111111111111111111", "positions_angstrom": [[7.455, 6.281, 15.908], [4.203, 4.504, 11.51], [6.377, 7.346, 9.371], [1.159, 3.825, 6.158], [6.919, 7.622, 6.173], [6.469, 1.469, 6.395], [10.276, 4.122, 10.102], [9.909, 4.092, 11.683], [7.579, 1.675, 11.555], [9.428, 0.625, 10.242], [4.524, 7.624, 13.883], [8.874, 3.632, 6.483], [10.361, 4.846, 8.658], [3.169, 0.495, 14.081], [3.841, 4.795, 5.962], [1.033, 4.197, 7.744], [7.846, 0.888, 7.072], [7.731, 0.701, 10.23], [4.784, 9.786, 10.081], [4.77, 3.497, 5.562], [1.879, 4.454, 13.254], [1.236, -0.004, 10.945], [8.407, 1.571, 14.256], [8.081, 8.376, 7.057], [1.217, 0.791, 8.394], [0.768, 0.742, 16.57], [1.856, 8.238, 7.575], [8.59, 2.667, 15.511], [0.338, 0.038, 9.606], [8.982, 2.022, 6.776], [10.392, 9.069, 9.027], [5.55, 3.999, 12.251], [6.958, 6.374, 10.532], [8.614, 7.507, 12.202], [2.26, 1.358, 7.292], [3.602, 4.779, 7.561], [3.718, 9.927, 8.785], [8.766, 1.45, 12.649], [2.317, 4.683, 5.369], [8.484, 4.812, 11.924], [4.158, 1.298, 15.09], [7.567, 8.204, 8.617], [1.594, 2.268, 6.143], [10.159, 4.002, 5.532], [4.715, 6.122, 5.64], [6.066, 3.047, 6.446], [6.704, 6.063, 13.332], [5.259, 8.242, 10.096], [0.318, 7.854, 8.051], [0.245, 6.421, 8.824], [3.977, 10.234, 11.38], [8.157, 9.908, 6.516], [0.509, 4.92, 12.52], [4.162, 3.597, 8.503], [9.875, 2.584, 12.317], [7.648, 6.191, 11.991], [7.372, 3.883, 5.921], [3.384, 2.216, 8.104], [7.768, 0.681, 8.658], [3.17, 9.232, 7.409], [5.41, 7.195, 6.65], [4.19, 4.042, 10.004], [4.076, 6.111, 11.706], [3.391, 6.947, 12.918], [5.585, 6.609, 8.165], [2.811, 0.039, 6.515], [6.239, 10.514, 10.3], [9.612, 7.793, 6.93], [8.996, 4.578, 7.806], [4.389, 8.449, 6.718], [5.712, 3.369, 8.017], [7.193, 8.662, 14.358], [3.885, -0.474, 23.77], [3.308, 1.893, 16.322], [5.357, -0.473, 22.385], [2.854, 6.638, 16.744], [2.592, 8.284, 24.142], [7.877, 6.525, 22.191], [2.555, 5.853, 13.824], [4.053, 8.079, 19.901], [8.074, -0.416, 20.008], [7.881, 3.026, 22.192], [1.542, 8.179, 20.594], [3.885, 3.026, 23.773], [6.469, 4.779, 22.676], [4.86, 7.66, 16.659], [8.085, 3.174, 20.115], [5.352, 6.528, 22.383], [-0.214, 1.276, 24.193], [-0.214, 8.278, 24.195], [7.297, -0.005, 16.163], [7.166, 8.53, 16.934], [2.618, 3.034, 20.041], [6.696, 1.249, 20.526], [1.582, 4.765, 20.513], [2.632, -0.473, 22.184], [5.033, 8.275, 24.198], [1.724, 6.943, 18.38], [9.137, 3.026, 23.773], [4.134, 4.81, 20.566], [1.219, 4.781, 22.671], [0.141, 8.215, 16.887], [6.683, 4.805, 20.622], [9.118, 4.798, 19.936], [1.222, 1.278, 22.67], [0.101, 6.53, 22.38], [9.113, 6.897, 18.212], [6.472, 1.276, 22.678], [4.344, -0.388, 18.507], [1.413, 1.262, 20.502], [2.385, 10.045, 12.454], [8.065, 6.496, 20.012], [5.357, 3.028, 22.386], [9.228, 8.192, 20.417], [1.221, 8.279, 22.668], [0.106, -0.472, 22.379], [-0.216, 4.778, 24.196], [5.03, 4.778, 24.199], [9.124, 9.564, 15.559], [2.994, 9.885, 20.072], [9.135, 6.527, 23.772], [7.883, 10.02, 22.192], [1.548, 9.864, 18.707], [2.41, 8.528, 15.89], [3.926, 1.273, 20.338], [5.578, 8.455, 18.488], [2.63, 3.029, 22.189], [9.14, -0.476, 23.772], [7.843, 4.779, 24.146], [7.846, 1.279, 24.147], [0.19, 8.239, 18.989], [2.59, 4.783, 24.142], [0.555, 9.458, 13.855], [6.8, -0.108, 18.328], [6.47, 8.277, 22.676], [2.625, 6.536, 22.186], [0.104, 3.029, 22.38], [2.593, 1.28, 24.141], [3.882, 6.529, 23.771], [5.034, 1.276, 24.198], [0.368, 1.03, 18.712], [9.21, 1.546, 19.811], [7.843, 8.276, 24.149], [2.776, 6.412, 20.064], [9.067, 8.693, 13.598], [2.442, 8.098, 12.388], [6.629, 3.242, 18.678], [2.894, 3.825, 12.152], [5.062, 5.408, 15.203], [2.042, 4.938, 16.43], [5.445, 0.383, 15.61], [0.872, 9.544, 15.734], [5.942, 4.176, 14.113], [1.565, 3.03, 16.253], [5.952, 7.252, 15.102], [8.765, 7.533, 16.432], [8.965, 10.329, 12.642], [6.398, 6.402, 18.75], [4.97, 2.616, 14.452], [5.338, 1.404, 18.932], [4.173, 3.154, 18.653], [1.702, 3.268, 14.293], [9.636, 7.218, 14.724], [1.38, 2.753, 18.408], [3.942, 5.838, 18.294], [10.006, 3.194, 15.974], [7.574, 3.817, 14.948], [5.335, 4.739, 19.117], [6.724, 8.502, 20.258], [7.944, 1.769, 16.711], [9.505, 9.906, 18.573]]}, "run_times": ["melt and quench of 2 cells with the learned potential PET-MAD, 64 runs (171 atoms): 2,105 to 7,622 s each on 4 vCPUs (AMD EPYC, Intel Xeon).", "r²SCAN relaxation, 127 runs (171 atoms): 131 to 678 s each on 16 vCPUs (AMD EPYC, Intel Xeon).", "HSE06 single point, 4 runs (171 atoms): 549 to 724 s each on 16 vCPUs (AMD EPYC)."]}